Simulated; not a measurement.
{"title": "Electromigration: the electrons' wind on Zr as it jumps into a vacancy of Zr3Al", "method": "Plane-wave PAW DFT, at 570 eV with a Fermi–Dirac smearing of 0.1 eV and no spin–orbit coupling, in a cell of 128 sites at the cold lattice. r²SCAN relaxed this named jump's ends, from shaken starts, and its path, by a nudged elastic band of five images that also tried three routes to the side, and searched its start and top for lower electronic states. Other routes through the crystal weren't searched here. On a spline through that band, and with no further relaxation, 11 images (half of them by symmetry) gave self-consistent Hamiltonians on 3×3×3 k-points, which the program projected on s, p and d orbitals on 2×2×2. The highest energy is that of a parabola through the top three. The wind is from our own script, and not from that program. It sets each Hamiltonian into the infinite crystal, solves for the scattered waves at the Fermi level (broadened by 0.06 eV) to all orders, fills them as a current would with one relaxation time for all, and sums their work on the atom and its yielding neighbours. Between images it interpolates the Hamiltonians by a cubic, and takes more points of that wherever the force peaks. PBEsol, RPBE and LAK take the same path, scaled to each one's own volume of the crystal, and start from the same spin state. This is a jump in the bulk, whereas atoms in a thin line mostly move along its boundaries and faces. LAK's energies aren't given.", "our tests": "From cells of 64 sites to ones of 108 or 125, r²SCAN's K changed by 1 to 11% for the own atoms of Al, Cu and Mo, by 9 µΩ·cm (over half of a value near zero) for Rh's, and by 40% for Ni in NiAl. From about 100 sites to twice as many, it changed by 7% for that jump and by 4% for one of Al in CuAl2. Twice as many images changed it by 2% or less for Mn in Cu and Nb in Al3Nb, by 3 and 12 µΩ·cm (17% and nearly all, of values near zero) for Ir in IrAl and Rh in RhSi, and by 6 to 48% for Co in Cu, Rh, Ir, W and Co2Si, whose electronic state seems to switch on the way. A band of 11 images changed it by at most 5% in five crooked jumps, and twice the broadening raised Mo's by 11%. On unrelaxed jumps in PBEsol, a rough second route through the program's own linear response gave the force at the top within about 15% in Cu and Al and 35% in Mo. The single relaxation time is untested, and matters most where electrons and holes nearly cancel.", "lab check": "This method missed its lab check. Against 14 firmly measured effective charges times resistivities, nearly all in noble or simple metals, the main method had the wrong sign in 1 (sodium, whose cold cell distorted), and erred by a factor of 1.7 on average, with a wrong sign counted as tenfold. Against 14 less certain ones it had the wrong sign in 4, and the factor was 3.3. In transition metals its sign was wrong in 3 of 4. Most measurements include the direct force, and laboratories differ severalfold. We found none for Ru, Mo, Rh, Ir, W or a compound.", "host": {"formula": "Zr3Al", "structure": "L12", "space group": "Pm-3m (221)", "a, b and c in r²SCAN, Å": [4.379, 4.379, 4.379]}, "jump": {"sites": "from the Zr site to another", "length, Å": 3.1, "in units of a, b and c": [0.5, 0.0, 0.5], "its path, in r²SCAN": "With its copies this jump leads through the whole crystal."}, "result": {"about": "K is the current's work over the whole jump, divided by the jump's length, the charge e and the current density. It's negative where the atom is pushed along the electrons' flow, towards the anode, and K over the metal's resistivity is the wind's part of this jump's effective charge Z*. The field's direct force isn't in it. An element's measured Z* combines all the jumps that carry it through the crystal, and a solute's also has the flow of vacancies around it.", "the wind's coefficient K, in µΩ·cm, for a current along the jump": {"r²SCAN": 161, "PBEsol": 210, "RPBE": 186, "LAK": 51}, "K with the Fermi level 0.05 eV lower and higher, in r²SCAN": [88, 242], "direction": "As calculated, with the current along the jump, the wind pushes it against the electrons' flow in each method, and their range is 105% of their mean. K's real sign may be the opposite, since this method often had the wrong sign against the few, uncertain measurements in transition metals.", "the size of its mean force at 10 MA/cm², in r²SCAN, eV/µm": 0.16, "the highest energy over the start, with no current, eV": {"r²SCAN": 1.01, "PBEsol": 1.03, "RPBE": 0.99}, "rates": {"about": "The common logarithm of (kT/h) exp(−E/kT), per second, for this jump once the vacancy is there, with the highest energy as E. The prefactor is assumed, so it may be a power of ten or two off. In our tests, larger cells changed such barriers by up to 7%, or by up to about 2.5 powers of ten at 105 °C.", "105 °C": {"r²SCAN": -0.6, "PBEsol": -0.8, "RPBE": -0.3}, "400 °C": {"r²SCAN": 5.6, "PBEsol": 5.4, "RPBE": 5.7}}}, "along the path, in r²SCAN": {"the atom's progress along the jump at each image, Å": [0.1, 0.29, 0.54, 0.87, 1.21, 1.55, 1.88, 2.22, 2.55, 2.81, 3.0], "energy at each image, eV": [0.0, 0.08, 0.32, 0.66, 0.92, 1.01, 0.92, 0.66, 0.32, 0.08, 0.0], "K in each stretch between images, µΩ·cm": [-36, 23, 155, 263, 330, 329, 263, 155, 23, -35], "its nearest atoms in r²SCAN, Å": {"at the start": ["2 Zr at 3.05", "2 Al at 3.06", "1 Zr at 3.09", "1 Zr at 3.11", "2 Al at 3.12", "2 Zr at 3.13", "1 Zr at 3.15"], "at the top": ["2 Al at 2.82", "2 Zr at 2.84", "2 Zr at 3.36"]}, "the whole defect's resistivity, µΩ·cm per at.%": {"by our script, with Ziman's formula, along the jump": {"at the start": 30.8, "at the middle image": 67.8}, "at the start, as a mean over directions": {"by that formula": 30.1, "by the program's own solver, in r²SCAN": 30.7}}}, "series": ["The electrons' wind on the host atoms in conductors for wiring"], "structures, in r²SCAN": {"crystal": {"primitive vectors, Å": [[4.3786, 0.0, 0.0], [0.0, 4.3786, 0.0], [0.0, 0.0, 4.3786]], "atoms, Å": ["Zr 0 2.1893 2.1893", "Zr 2.1893 2.1893 0", "Zr 2.1893 0 2.1893", "Al 0 0 0"], "supercell, in primitive vectors": [[2, 2, 2], [-2, 2, -2], [-2, -2, 2]]}, "the jump's two sites, Å": [[0.0, 2.1893, 2.1893], [2.1893, 2.1893, 4.3786]], "the atom and its nearest at the start, from its first site": ["Zr 0.031 0 0.107", "Zr 2.187 -2.156 0.105", "Zr 2.188 2.156 0.105", "Al -0.051 -2.238 2.196", "Al -0.051 2.238 2.196", "Zr -2.247 0 2.196", "Zr 2.188 0 -2.131", "Al 0.011 -2.176 -2.123", "Al 0.011 2.176 -2.123", "Zr -2.201 -2.192 0.023", "Zr -2.201 2.193 0.023", "Zr -2.175 0 -2.138", "Zr 0.031 0 4.288", "Zr 4.345 0 0.102", "Zr -0.005 4.388 0.022", "Zr -0.005 -4.388 0.023", "Zr -4.402 0 0.007", "Zr 0.006 0 -4.342", "Zr 2.187 -2.156 4.285", "Zr 2.187 2.156 4.285"], "the atom and its nearest at the top, from its first site": ["Zr 0.998 0 1.191", "Al -0.085 -2.363 2.274", "Al -0.085 2.363 2.274", "Zr 2.16 -2.321 0.029", "Zr 2.161 2.321 0.028", "Zr -2.195 0 2.232", "Zr -0.042 0 4.385", "Zr 4.227 0 0.11", "Zr 2.079 0 -2.038", "Zr -2.067 -2.087 0.052", "Zr 2.137 -2.087 4.256", "Zr -2.067 2.087 0.052", "Zr 2.137 2.087 4.256", "Al 4.371 -2.227 2.183", "Al 0.006 -2.227 -2.182", "Al 0.007 2.227 -2.182", "Al 4.371 2.227 2.183", "Zr -2.084 0 -2.131", "Zr 4.32 0 4.273"]}, "run_times": ["r²SCAN relaxation of the perfect crystal (4 atoms): 7 s on 8 vCPUs (AMD EPYC).", "r²SCAN relaxations and nudged elastic band in the DFT code (127 atoms): 5,358 s on 16 vCPUs (AMD EPYC).", "r²SCAN single points along a jump, with their models in local orbitals, in the DFT code (127 atoms): 3,810 s on 32 vCPUs (AMD EPYC 9755).", "PBEsol stresses of the perfect crystal, for its volume, in the DFT code (4 atoms): 21 s on 8 vCPUs (AMD EPYC).", "PBEsol single points along a jump, with their models in local orbitals, in the DFT code (127 atoms): 2,497 s on 32 vCPUs (Intel Xeon).", "RPBE stresses of the perfect crystal, for its volume, in the DFT code (4 atoms): 21 s on 8 vCPUs (AMD EPYC).", "RPBE single points along a jump, with their models in local orbitals, in the DFT code (127 atoms): 1,347 s on 32 vCPUs (AMD EPYC).", "LAK stresses of the perfect crystal, for its volume, in the DFT code (4 atoms): 19 s on 8 vCPUs (AMD EPYC).", "LAK single points along a jump, with their models in local orbitals, in the DFT code (127 atoms): 3,973 s on 32 vCPUs (AMD EPYC 9755).", "r²SCAN residual resistivity in the DFT code (127 atoms): 618 s on 16 vCPUs (Intel Xeon)."]}